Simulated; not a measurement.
{"title": "Dissociative adsorption, on bare α-Al₂O₃(0001): SiHCl₃ dissociates at its bond to Cl", "sort": "dissociative adsorption", "process": "Steps of this sort occur in chemical vapour and atomic layer deposition. These molecules and this surface are one of many combinations that were calculated for comparison, and need not be a working process.", "equation": "SiHCl₃ → SiHCl₂* + Cl*", "notation": "A star marks what is bound to the surface.", "surface": "bare α-Al₂O₃(0001)", "molecules": ["SiHCl₃, trichlorosilane (TCS)"], "series": [{"series": "on several surfaces: SiHCl₃ dissociates at its bond to Cl", "what_changes": "the surface", "here": "bare α-Al₂O₃(0001)"}, {"series": "on bare α-Al₂O₃(0001): SiHL₃ dissociates at its bond to L", "what_changes": "the ligand L", "here": "Cl"}, {"series": "on bare α-Al₂O₃(0001): a precursor of Si dissociates at its bond to Cl", "what_changes": "the rest of the precursor", "here": "SiHCl₃"}], "method": {"slab": "The slab was cut from the bulk crystal, with 4 Al–O₃–Al layers, of which the lowest is held. Its back is bare and relaxed. The cell has r²SCAN+rVV10's own lattice constants. For this record DFT relaxed all but the 35 held atoms of the slab's 140 (Al₅₆O₈₄), in a periodic cell of 12.58 by 12.58 Å at 120° (1.37 nm²) that is 25 Å high. Any DFT that went into making the slab beforehand, as for its lattice constants, was done in our DFT code, another plane-wave PAW code.", "dft": "Plane-wave PAW DFT in VASP 6.6.1, with a cutoff of 500 eV, the Γ point alone, Gaussian smearing of 0.01 eV and a dipole correction. Each gas is one molecule in a box, at the same cutoff. The PAW datasets are VASP's Al, Cl_h, H_GW, O_GW_new and Si, whose projectors are applied in real space on slabs. Structures were converged on r²SCAN+rVV10's own forces, to 0.03 eV/Å unless a doubt says otherwise, by our optimiser, in which a learned potential only chooses the next point. Each energy is then a single point from a fresh start, with its total moment held at a whole number. Where a closed shell on a slab had orbitals that polarise easily, or a narrow gap, a start with opposed moments was tried too, and a triplet if that won, if the gap was narrow or, in r²SCAN+rVV10, if one atom had filled and empty levels close together. A molecule with a small gap was tried at other total moments. Other methods began from r²SCAN+rVV10's moments, and on a slab kept an open shell's total. The lowest state is given, and that search can miss a lower one. The values in HSE06-D3(BJ), rev-vdW-DF2 and RPBE are such single points on r²SCAN+rVV10's structures, and not those methods' own minima or saddles. RPBE has no dispersion term, so can put a state that dispersion binds, as it does a large adsorbed molecule, far too high. Short launches in RPBE start each run, seed its spins, and print the charges of r²SCAN+rVV10's orbitals, which they then hold still. Their energies and forces, of which VASP can warn, aren't used.", "search": "Paths were searched with the potential PET-MAD (PET-MAD-S 1.6, learned from r²SCAN without spin), with D3(BJ) added. From 6 choices of reacting atoms it relaxed 226 poses with the bonds half made, tried to climb from 17 of them to saddles, and drove the bonds from 20 other starts, and found 13 paths, repeats included. The choices were of these sorts: with the molecule's Si brought to an O atom bonded to three Al, and its Cl to an Al atom bonded to three O, across the bond between those; with the molecule's Si brought to an O atom bonded to three Al, and its Cl to an Al atom bonded to three O. A second learned potential made 120 further searches for saddles and relaxed 200 poses of the adsorbed gas. 3 of the lowest paths were then tried in DFT. The record gives one that runs downhill from the gas if there is one, and otherwise the lowest, preferring those without side reactions. Each saddle has a negative curvature in DFT, and was followed down on both sides. A lower path, or another reaction altogether, may exist. Any barrier between the gas and the path's start wasn't searched for in DFT.", "zero_point_terms": "They are harmonic, from the vibrations of 11 atoms at and around the reacting bonds, with all the others held. Each is for r²SCAN+rVV10's own states, and needn't suit a method whose value is between others. DFT's are from central differences of 0.03 Å, which soften the turning of an X–H, so that a free H₂'s or HF's reads up to about 200i cm⁻¹. "}, "known_errors": ["This sort of step missed our check against measurements. Against 2 measured activation energies of water's and methanol's sticking on Si(001), with zero-point terms added, r²SCAN+rVV10 was off by 0.45 eV on average (123% of their mean size), and too low in each. On the same structures the error was 0.27 eV (74%) in HSE06-D3(BJ), 0.33 eV (92%) in rev-vdW-DF2, 0.15 eV (40%) in RPBE. An apparent activation energy of sticking is only a rough measure of the saddle's energy from the gas. No precursor was checked. These checks, and any counts of repeated searches, are from calculations in our DFT code, another code. On our DFT code's structures for 81 cases, VASP's barriers and energies differed from that code's by a mean 0.016 eV in r²SCAN+rVV10 (1.4% of their mean size), by 0.009 eV or less in HSE06-D3(BJ) and RPBE (under 1%), and by 0.031 eV in rev-vdW-DF2 (3%). In the 38 quickest of 64 cases that were repeated whole, r²SCAN+rVV10's values differed by a median 0.013 eV (1%). But three of those searches ended with another path or site, and had values up to fourfold, or 1.5 eV, apart.", "In 97 random steps of this kind, searched with one potential, a second search with twice the tries found a path more than 0.1 eV lower, or one with no barrier, in 16, where barriers averaged 0.9 eV. Three slower ones hadn't ended, and neither search can find a mechanism that wasn't among its routes.", "In our DFT code, a finer k-mesh moved barriers and reaction energies by under 0.01 eV on average (under 1%), and by 0.17 eV at most.", "Energies are electronic ones, extrapolated to no smearing, with no zero-point, thermal or entropy terms and no spin–orbit coupling. They hold for this slab and coverage, and the slab's size wasn't varied for this case."], "doubts": ["Some of these results are doubtful; see the notes after them."], "reacting_bonds": {"site_and_mechanism": "with the molecule's Si brought to an O atom bonded to three Al, and its Cl to an Al atom bonded to three O, across the bond between those", "bonds_to_form": ["Si141–O125", "Cl144–Al138"], "bonds_to_break": ["Si141–Cl144"], "bonds_free_to_break_or_stay": ["O125–Al138"]}, "outcome": "One saddle was found on the path.", "values": [{"quantity": "barrier", "definition": "The energy of the saddle less that of the adsorbed complex. The path itself starts 0.47 eV above the latter, and no barrier between those two was calculated.", "eV": {"r²SCAN+rVV10": 0.86, "HSE06-D3(BJ)": 0.84, "rev-vdW-DF2": 0.76, "RPBE": 0.84}, "agreement": "The slab's 3 methods with dispersion span 0.10 eV, or 12% of r²SCAN+rVV10's value.", "zero_point_term_to_add_eV": {"r²SCAN+rVV10": -0.06}}, {"quantity": "saddle's energy from the gas", "definition": "The energy of the saddle less that of the reactants apart. It's negative where the saddle lies below the gas's level.", "eV": {"r²SCAN+rVV10": -0.52, "HSE06-D3(BJ)": -0.7, "rev-vdW-DF2": -0.51, "RPBE": 0.57}, "agreement": "The slab's 3 methods with dispersion agree on the sign, and span 0.19 eV, or 37% of r²SCAN+rVV10's value. RPBE, without dispersion, has the opposite sign to r²SCAN+rVV10.", "zero_point_term_to_add_eV": {"r²SCAN+rVV10": -0.01}}, {"quantity": "reverse barrier", "definition": "The energy of the saddle less that of the path's end.", "eV": {"r²SCAN+rVV10": 1.53, "HSE06-D3(BJ)": 1.47, "rev-vdW-DF2": 1.43, "RPBE": 1.65}, "agreement": "The slab's 3 methods with dispersion span 0.10 eV, or 7% of r²SCAN+rVV10's value.", "zero_point_term_to_add_eV": {"r²SCAN+rVV10": -0.02}}, {"quantity": "adsorption energy", "definition": "The energy of the adsorbed complex less that of the reactants apart. It's negative where the gas binds. The value includes a change of the surface's own, in which Al105–O126 parted. Places near the reacting sites were searched, and DFT also began from the lowest pose of a separate search over the whole face.", "eV": {"r²SCAN+rVV10": -1.38, "HSE06-D3(BJ)": -1.54, "rev-vdW-DF2": -1.27, "RPBE": -0.27}, "agreement": "The slab's 3 methods with dispersion agree on the sign, and span 0.27 eV, or 20% of r²SCAN+rVV10's value. RPBE, without dispersion, has the same sign as r²SCAN+rVV10.", "zero_point_term_to_add_eV": {"r²SCAN+rVV10": 0.05}}, {"quantity": "reaction energy", "definition": "The energy of the path's end less that of the reactants apart. It's negative where the step releases energy. The product is the minimum in which this path ends, and may not be the lowest.", "eV": {"r²SCAN+rVV10": -2.05, "HSE06-D3(BJ)": -2.16, "rev-vdW-DF2": -1.94, "RPBE": -1.08}, "agreement": "The slab's 3 methods with dispersion agree on the sign, and span 0.22 eV, or 11% of r²SCAN+rVV10's value. RPBE, without dispersion, has the same sign as r²SCAN+rVV10.", "zero_point_term_to_add_eV": {"r²SCAN+rVV10": 0.01}}, {"quantity": "reaction energy to the lowest product found", "definition": "The same equation's energy, to the lowest product of a separate search over sites and conformers, which a learned potential proposed and DFT relaxed. No path to that product was calculated. This case's series take this value. Its route or site, before it relaxed: with the molecule's Si brought to an O atom bonded to three Al, and its Cl to an Al atom bonded to three O. In it O125 is bonded to Si141, Al138, Al111 and Al104; Al134 is bonded to O113, O121, O132 and Cl144; Si141 is bonded to H142, O132, O118, O125, Cl143, Cl145 and Al139; Cl144 is bonded to Al134.", "eV": {"r²SCAN+rVV10": -2.81, "HSE06-D3(BJ)": -2.97, "rev-vdW-DF2": -2.7, "RPBE": -1.45}, "agreement": "The slab's 3 methods with dispersion agree on the sign, and span 0.27 eV, or 10% of r²SCAN+rVV10's value. RPBE, without dispersion, has the same sign as r²SCAN+rVV10."}], "rate_constants": {"about": "log₁₀ of rates in s⁻¹ over one saddle at one site, by harmonic transition-state theory. Each takes its method's energies, and r²SCAN+rVV10's quantum vibrations of the atoms that the zero-point terms cover, with those under 50 cm⁻¹ raised to that. The spread is that of the methods with dispersion. It isn't the whole error, since tunnelling, other paths, anharmonic motion and the other atoms' entropy are left out. None is given where a barrier is too low for the theory, or from a molecule that the method binds by under 3kT. They haven't been checked against measurements, and aren't rates of growth or etching.", "tables": [{"of": "From the gas over the saddle. It's for a free site and an ideal gas at 1 Torr, and holds while adsorbed molecules mostly desorb again. None is given where they would mostly fill the site.", "rates": [{"celsius": 300, "log10_per_second": {"r²SCAN+rVV10": null, "HSE06-D3(BJ)": null, "rev-vdW-DF2": 4.5, "RPBE": -5.0}}, {"celsius": 400, "log10_per_second": {"r²SCAN+rVV10": 4.1, "HSE06-D3(BJ)": null, "rev-vdW-DF2": 4.0, "RPBE": -4.1}}]}, {"of": "From the adsorbed complex over the saddle. The molecule can desorb instead, so this doesn't rank gases by how readily they react. ", "rates": [{"celsius": 100, "log10_per_second": {"r²SCAN+rVV10": 2.1, "HSE06-D3(BJ)": 2.4, "rev-vdW-DF2": 3.5, "RPBE": 2.4}, "spread_in_decades": 1.4}, {"celsius": 200, "log10_per_second": {"r²SCAN+rVV10": 4.5, "HSE06-D3(BJ)": 4.7, "rev-vdW-DF2": 5.6, "RPBE": 4.7}, "spread_in_decades": 1.1}, {"celsius": 300, "log10_per_second": {"r²SCAN+rVV10": 6.1, "HSE06-D3(BJ)": 6.3, "rev-vdW-DF2": 7.0, "RPBE": 6.3}, "spread_in_decades": 0.9}, {"celsius": 400, "log10_per_second": {"r²SCAN+rVV10": 7.2, "HSE06-D3(BJ)": 7.3, "rev-vdW-DF2": 7.9, "RPBE": 7.4}, "spread_in_decades": 0.7}]}, {"of": "Backwards from the path's end over the saddle.", "rates": [{"celsius": 100, "log10_per_second": {"r²SCAN+rVV10": -8.2, "HSE06-D3(BJ)": -7.4, "rev-vdW-DF2": -6.9, "RPBE": -9.9}, "spread_in_decades": 1.3}, {"celsius": 200, "log10_per_second": {"r²SCAN+rVV10": -3.9, "HSE06-D3(BJ)": -3.2, "rev-vdW-DF2": -2.9, "RPBE": -5.2}, "spread_in_decades": 1.0}, {"celsius": 300, "log10_per_second": {"r²SCAN+rVV10": -1.0, "HSE06-D3(BJ)": -0.5, "rev-vdW-DF2": -0.2, "RPBE": -2.1}, "spread_in_decades": 0.8}, {"celsius": 400, "log10_per_second": {"r²SCAN+rVV10": 0.9, "HSE06-D3(BJ)": 1.4, "rev-vdW-DF2": 1.7, "RPBE": 0.0}, "spread_in_decades": 0.8}]}]}, "notes": ["HSE06-D3(BJ)'s exact exchange is on VASP's coarser grid (PRECFOCK = Fast). "], "states": {"about": "All of these are r²SCAN+rVV10's, unless a key names another method. An atom's number is its place in the cell, and a bonded neighbour is any atom within about 1.3 times the sum of the covalent radii, which at a saddle can be a mere contact. Energies count from the surface before the step, with any arriving gas far away. An imaginary wavenumber is from DFT's curvature along a direction that the optimiser's model gave, so its size is roughly a lower limit. Stiff vibrations are the harmonic ones above 1300 cm⁻¹, of the atoms around the reacting bonds alone. A slab's gap and edges are those of the whole thin slab at its k-points, surface states and underside included, so they aren't the material's own. Where a molecule has no bound empty level, its LUMO is a state of its box. The dipole is the whole cell's, and is positive where its positive end is on top. Bader's charges are from VASP's smooth valence density, in basins that critic2 found, and in tests lay up to 0.23 e from those of our DFT code (about 6% of Si's, and 10% of H's). ", "in_order": [{"state": "the surface before the step", "is": "a minimum", "lengths_Å": {"O125–Al138": 1.69}, "bonded_neighbours_Å": {"O125": "Al138 1.69, Al111 1.80, Al104 1.89", "Al138": "O117 1.69, O129 1.69, O125 1.69, Al75 3.17"}, "bader_charges_e": {"O125": -1.64, "Al138": 2.45}, "gap_eV": {"r²SCAN+rVV10": 5.36, "HSE06-D3(BJ)": 6.16}, "band_edges_from_the_vacuum_eV": {"r²SCAN+rVV10": {"highest_filled": -6.7, "lowest_empty": -1.34}, "HSE06-D3(BJ)": {"highest_filled": -7.44, "lowest_empty": -1.28}}, "dipole_e_Å": -0.02}, {"state": "the arriving gas", "is": "a molecule of SiHCl₃", "lengths_Å": {"Si141–Cl144": 2.03}, "stiff_vibrations_per_cm": [2300], "bonded_neighbours_Å": {"Si141": "H142 1.47, Cl144 2.03, Cl145 2.03, Cl143 2.03", "Cl144": "Si141 2.03"}, "bader_charges_e": {"Si141": 2.83, "Cl144": -0.74}, "homo_lumo_gap_eV": {"r²SCAN+rVV10": 7.49, "HSE06-D3(BJ)": 8.24}}, {"state": "the adsorbed complex", "is": "a minimum off the path, the lowest that was found with the gas whole, which may lie at another site", "energy_eV": -1.38, "lengths_Å": {"Si141–Cl144": 2.05, "Si141–O126": 1.67, "Cl145–Al140": 2.24}, "stiff_vibrations_per_cm": [1439, 1667], "bonded_neighbours_Å": {"O126": "Si141 1.67, Al139 1.84, Al112 2.04", "Al140": "O120 1.72, O131 1.72, O119 1.73, Cl145 2.24", "Si141": "H142 1.66, O126 1.67, Cl144 2.05, Cl143 2.05, Cl145 2.36, Al139 2.54", "Cl144": "Si141 2.05", "Cl145": "Al140 2.24, Si141 2.36"}, "bader_charges_e": {"O126": -1.65, "Al140": 2.46, "Si141": 2.93, "Cl144": -0.72, "Cl145": -0.77, "sum over the atoms from the gas": -0.03}, "gap_eV": {"r²SCAN+rVV10": 4.92, "HSE06-D3(BJ)": 5.94}, "dipole_e_Å": -0.24, "other_bonds_since_the_reactants": "O126–Si141, Al139–H142 and Al140–Cl145 formed, and Al105–O126 parted"}, {"state": "the path's start", "is": "a minimum", "energy_eV": -0.92, "lengths_Å": {"Si141–O125": 3.06, "Cl144–Al138": 2.48, "Si141–Cl144": 2.11, "O125–Al138": 1.71}, "other_bonds_since_the_reactants": "Al139–Cl145 formed"}, {"state": "the saddle", "is": "a saddle", "energy_eV": -0.52, "lengths_Å": {"Si141–O125": 2.12, "Cl144–Al138": 2.29, "Si141–Cl144": 2.16, "O125–Al138": 1.78}, "angles_deg": {"Cl144–Si141–O125": 82, "Al138–O125–Si141": 99, "Si141–Cl144–Al138": 83, "O125–Al138–Cl144": 86}, "stiff_vibrations_per_cm": [2422], "bonded_neighbours_Å": {"O125": "Al138 1.78, Al111 1.95, Al104 2.22, Si141 2.12", "Al138": "O129 1.69, O117 1.70, O125 1.78, Cl144 2.29", "Si141": "H142 1.44, O125 2.12, Cl145 2.14, Cl143 2.14, Cl144 2.16", "Cl144": "Si141 2.16, Al138 2.29"}, "bader_charges_e": {"O125": -1.62, "Al138": 2.46, "Si141": 2.75, "Cl144": -0.76, "sum over the atoms from the gas": -0.06}, "gap_eV": {"r²SCAN+rVV10": 4.37, "HSE06-D3(BJ)": 5.42}, "dipole_e_Å": -0.28, "other_bonds_since_the_reactants": "Al139–Cl145 formed"}, {"state": "the path's end", "is": "a minimum", "energy_eV": -2.05, "lengths_Å": {"Si141–O125": 1.62, "Cl144–Al138": 2.14, "Si141–Cl144": 3.08, "O125–Al138": 1.87}, "stiff_vibrations_per_cm": [2346], "bonded_neighbours_Å": {"O125": "Si141 1.62, Al138 1.87, Al111 2.36", "Al138": "O129 1.71, O117 1.72, O125 1.87, Cl144 2.14", "Si141": "H142 1.46, O125 1.62, Cl143 2.04, Cl145 2.19", "Cl144": "Al138 2.14"}, "bader_charges_e": {"O125": -1.63, "Al138": 2.47, "Si141": 2.87, "Cl144": -0.81, "sum over the atoms from the gas": -0.05}, "gap_eV": {"r²SCAN+rVV10": 5.13, "HSE06-D3(BJ)": 6.01}, "dipole_e_Å": -0.27, "other_bonds_since_the_reactants": "Al139–Cl145 formed, and Al75–Al138, Al104–O125 and Al111–O125 parted"}]}, "structures": {"about": "Positions in Å of the reacting groups and the atoms that hold them, with the vacuum along +z. The slab is periodic in its plane, so two bonded atoms may be printed a cell apart. The minima and saddles are r²SCAN+rVV10's.", "the path's start": "Al104 10.76 2.07 11.45; Al111 8.10 1.56 11.73; O117 11.42 -1.09 12.63; O125 9.61 1.15 12.62; O129 8.59 -1.57 12.62; Al138 9.86 -0.51 12.98; Al139 8.98 4.13 12.94; Si141 10.46 1.86 15.47; H142 11.45 1.99 14.41; Cl143 11.18 2.00 17.36; Cl144 9.60 -0.06 15.41; Cl145 8.96 3.30 15.39", "the saddle": "Al104 10.82 2.12 11.40; Al111 8.10 1.56 11.78; O117 11.41 -1.08 12.60; O125 9.58 1.17 12.98; O129 8.57 -1.60 12.58; Al138 9.84 -0.59 13.05; Al139 8.97 4.14 12.97; Si141 10.13 1.65 14.97; H142 11.45 1.87 14.44; Cl143 10.60 1.81 17.04; Cl144 9.50 -0.39 15.30; Cl145 8.80 3.32 15.16", "the path's end": "Al104 10.87 2.16 11.27; Al111 8.01 1.54 11.71; O117 11.36 -1.09 12.57; O125 9.42 0.94 13.51; O129 8.58 -1.59 12.58; Al138 9.89 -0.86 13.43; Al139 8.99 4.14 12.98; Si141 9.15 1.49 15.01; H142 10.20 1.26 15.99; Cl143 7.30 1.06 15.74; Cl144 9.95 -1.45 15.49; Cl145 9.14 3.67 15.22"}, "notes_on_the_results": {"doubts": ["The path's start lies 0.47 eV above the adsorbed complex. No path up to it was converged, so a higher saddle may lie there. Or a much easier way may start from that complex."]}, "run_times": ["search for the step's paths with the learned potential PET-MAD and D3(BJ) (145 atoms): 5,372 s on 16 vCPUs (AMD EPYC).", "first guesses at the step's saddles with the learned potential PET-MAD and D3(BJ) (145 atoms): 562 s on 16 vCPUs (AMD EPYC).", "searches for saddles and their ends with a learned potential, and not DFT, 3 runs (145 atoms): 10 to 130 s each on one shared H100.", "turning groups about their bonds, with no energies: 2 s on 4 vCPUs (Intel Xeon).", "relaxations with a learned potential, and not DFT, 2 runs (145 atoms): 21 to 70 s each on one shared H100.", "checks of the proposed structures with the learned potential PET-MAD and D3(BJ), 2 runs (145 atoms): 22 to 208 s each on 8 vCPUs (AMD EPYC, Intel Xeon).", "r²SCAN+rVV10 relaxation in VASP, with the learned potential PET-MAD choosing the steps, 9 runs (140 to 145 atoms): 378 to 930 s each on 32 vCPUs (AMD EPYC, Intel Xeon).", "r²SCAN+rVV10 single point in VASP, after a rough start in RPBE, 12 runs (140 to 145 atoms): 237 to 529 s each on 32 vCPUs (AMD EPYC, Intel Xeon).", "r²SCAN+rVV10 relaxation of a molecule in VASP, with the learned potential PET-MAD choosing the steps (5 atoms): 131 s on 8 vCPUs (AMD EPYC).", "r²SCAN+rVV10 single point of a molecule in VASP, after a rough start in RPBE (5 atoms): 113 s on 8 vCPUs (AMD EPYC).", "r²SCAN+rVV10 search for saddles and their ends in VASP, with the learned potential PET-MAD choosing the steps (145 atoms): 3,594 s on 32 vCPUs (Intel Xeon).", "search for the lowest product with the learned potential PET-MAD and D3(BJ) (145 atoms): 580 s on 16 vCPUs (AMD EPYC).", "rev-vdW-DF2 single point in VASP, after a rough start in RPBE, 5 runs (140 to 145 atoms): 260 to 380 s each on 16 vCPUs (AMD EPYC, Intel Xeon).", "RPBE single point in VASP, after a rough start in RPBE, 5 runs (140 to 145 atoms): 214 to 306 s each on 16 vCPUs (AMD EPYC, Intel Xeon).", "HSE06-D3(BJ) single point in VASP, after a rough start in RPBE, 5 runs (140 to 145 atoms): 461 to 987 s each on 32 vCPUs (AMD EPYC, Intel Xeon).", "rev-vdW-DF2 single point of a molecule in VASP, after a rough start in RPBE (5 atoms): 44 s on 8 vCPUs (AMD EPYC).", "RPBE single point of a molecule in VASP, after a rough start in RPBE (5 atoms): 21 s on 8 vCPUs (AMD EPYC).", "HSE06-D3(BJ) single point of a molecule in VASP, after a rough start in RPBE (5 atoms): 33 s on 8 vCPUs (AMD EPYC).", "r²SCAN+rVV10 force constants by finite differences in VASP, 4 runs (140 to 145 atoms): 3,448 to 6,448 s each on 32 vCPUs (Intel Xeon).", "r²SCAN+rVV10 force constants by finite differences in VASP (5 atoms): 992 s on 8 vCPUs (AMD EPYC)."]}